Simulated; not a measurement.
{"formula": "SrRuF5", "space_group": "C2/c", "property": "Mössbauer parameters", "of": {"nucleus": "99Ru"}, "method": {"name": "r²SCAN", "program": "dft", "known_error": "In our tests its isomer shifts missed 11 measured ones by 0.06 mm/s on average, of a range of 1.9."}, "notes": ["The parameters are for atoms at rest. Velocities are for the γ ray of 89.4 keV. The coupling is eQVzz, for the excited level's tabulated quadrupole moment Q of +231 mb (Stone, IAEA, INDC(NDS)-0833, 2021).", "The hyperfine field rests on the calculated magnetic order, leaves out its orbital and dipolar parts, which can be as large, and isn't given as a value. In our tests on two oxides, with parallel spins, it was 0.9 and 2.9 times the measured one.", "The isomer shift is against Ru metal, from the density at the nucleus by a straight line that is fitted to the measured shifts of 11 sites. Four of those are complex ions, which we calculated in salts of our own choice. We haven't compared this nucleus's calculated couplings with measured ones.", "The gradients are those of the magnetic state, whose order, uneven filling of the orbitals or slight distortion can give a site a gradient or an asymmetry that the structure's symmetry forbids.", "The gradient at Ru depends on how its open d shell is filled, which spin–orbit coupling, left out here, can change. In our tests on four salts of Fe with nearly degenerate d orbitals, the splittings were mostly 1.6 to 3 times too large.", "The remaining notes are on the crystal's structure and ground state.", "r²SCAN can choose the wrong magnetic order, or give one to a crystal that really has none."], "caution": "The crystal's structure or ground state is in some doubt; see the notes after the results.", "structure": {"cell": {"a": 9.497, "b": 6.801, "c": 7.944, "beta": 114.76}, "sites": [["Sr", "4e", 0, 0.4532, 0.25], ["Ru", "4a", 0, 0, 0], ["F", "4e", 0, 0.0842, 0.25], ["F", "8f", 0.0108, 0.2898, 0.9712], ["F", "8f", 0.2261, 0.0187, 0.6158]], "relaxed_in": "r²SCAN", "starting_structure": "a calculated one from the Alexandria database"}, "values": {"sites": {"Ru": {"isomer_shift_mm_per_s": -0.79, "quadrupole_coupling_mm_per_s": -1.29, "Vzz_1e21_V_per_m2": -16.6, "asymmetry": 0.68, "Vzz_axis": "towards a neighbouring F", "contact_hyperfine_field_T": null}}}, "ground_state": {"method": "r²SCAN", "program": "dft", "energy_above_hull_meV_per_atom": 51, "magnetic_order": "antiferromagnetic"}, "notes_on_the_results": {"notes": ["At Ru the calculation gives a contact hyperfine field of size 22.8 T.", "By Löwdin's projections, Ru's d orbitals hold 6.22 electrons, and dxy + dx²−y² − (dxz + dyz)/2 − dz² is −0.71, with z along the axis of Vzz. These counts move charge from anions to cations, so they compare only between sites with like neighbours, and to about 0.03 electron. A positive imbalance makes Vzz more positive, but uneven p orbitals, which aren't counted, often outweigh it.", "The remaining notes are on the crystal's structure and ground state.", "Without a U, the gap in r²SCAN of a compound with moments on an open d shell can be several times too narrow.", "The ground state leaves out spin–orbit coupling, which is strong on Ru, and can change or remove the moments, and with them the order and any gap."]}, "run_times": {"this_property": ["r²SCAN single point with electric field gradients (14 atoms, 189 k-points, spin-polarised): 65 s on 16 vCPUs (AMD EPYC).", "r²SCAN single point (14 atoms, 189 k-points, spin-polarised): 61 s on 16 vCPUs (AMD EPYC).", "Together these used 34 vCPU-minutes."]}}